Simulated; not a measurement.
{"formula": "Y4ZrAl5", "space_group": "P4/mmm", "property": "Bader charges", "method": {"name": "r²SCAN, with Bader's analysis of the density", "program": "our DFT code", "known_error": "In our tests on over 100 crystals, our DFT code's and VASP's mean charges of an element differed by 0.01 e in the median, and by about 0.3 e at most, in perchlorates, where our DFT code's match a calculation with all the electrons."}, "notes": ["Sites are numbered by element in the order of the structure's list, and are given only where an element's atoms differ by 0.05 e or more.", "A Bader charge is not an oxidation state: in a salt it's usually smaller, and in an alloy it also counts how the atoms share the space.", "Our own script averages the atoms' charges, and gives any maximum of the density on a bond between two like atoms of a non-metal or metalloid to those atoms.", "Electrons between the atoms, as in an electride, count as an atom's unless the density has a maximum there.", "The remaining notes are on the crystal's structure and ground state.", "r²SCAN can give a metal moments that are too large, or that the real one lacks, and can choose the wrong order."], "caution": "The crystal's structure or ground state is in some doubt; see the notes after the results.", "structure": {"cell": {"a": 3.608, "c": 17.345}, "sites": [["Y", "2g", 0, 0, 0.19], ["Y", "2g", 0, 0, 0.3963], ["Zr", "1a", 0, 0, 0], ["Al", "1d", 0.5, 0.5, 0.5], ["Al", "2h", 0.5, 0.5, 0.0816], ["Al", "2h", 0.5, 0.5, 0.293]], "relaxed_in": "r²SCAN", "starting_structure": "a calculated one from the Alexandria database"}, "values": {"mean_charges_e": {"Y": 1.34, "Zr": 0.75, "Al": -1.22}, "charges_of_unlike_sites_e": {"Al1": -1.33, "Al2": -1.0, "Al3": -1.39}, "mean_basin_volumes_Å3": {"Y": 17.7, "Zr": 18.6, "Al": 27.3}}, "ground_state": {"method": "r²SCAN", "program": "our DFT code", "energy_above_hull_meV_per_atom": 72, "magnetic_order": "ferromagnetic", "kind_of_order_is_decided_in_this_method": false}, "notes_on_the_results": {"notes": ["The remaining notes are on the crystal's structure and ground state.", "The magnetic order is undecided, since the lowest states are too close to rank with confidence."]}, "run_times": {"this_property": ["Our DFT code, r²SCAN single point with Bader charges (10 atoms, 392 k-points, spin-polarised): 24 s on 16 vCPUs (AMD EPYC)."]}}